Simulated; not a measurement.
{"formula": "RbMnSn2Cl8", "space_group": "P-1", "property": "relaxed structure and formation energy", "method": {"name": "r²SCAN+U+rVV10 (U = 1.7 eV on Mn)", "program": "dft", "known_error": "On oxides and halides with a U in our tests, it missed measured formation enthalpies by 0.03 eV per atom and volumes by 2% on average. Its competing phases and elements may have used any of our builds. Put on one zero, their energies agreed within 0.13 meV per atom in nine of ten, but about one magnetic run in fifty ended in another state."}, "notes": ["A learned potential took the relaxation's first steps, and DFT finished it. No distortion of lower symmetry was looked for, except any that an order of spins or orbitals brings, so the crystal may be unstable against one.", "The values with spin–orbit coupling rest on a further run, with no atom moved and the spins started along c. All the others leave it out.", "The hull is built from a list of measured and predicted phases of these elements, in the same method. Most of those were relaxed by a learned potential and then loosely by DFT, which in a few left the potential's cell as it was.", "The energies of the metals with a U, and of O₂, F₂ and Cl₂, each have a shift that is fitted to measured formation enthalpies.", "A label such as Cl1 counts that element's sites, in the structure's order.", "The formation energy is relative to bcc Rb, Mn's fitted energy, grey Sn and Cl₂'s fitted energy.", "Our list of phases has no other structure of this formula, so none was compared.", "In our tests on five chlorides and bromides, the gap in r²SCAN with a U was up to 1.5 eV too narrow.", "r²SCAN+U+rVV10 can choose the wrong magnetic order, or give one to a crystal that really has none."], "caution": "Some of these results are doubtful; see the notes after them.", "values": {"formation_energy_eV_per_atom": -1.375, "energy_above_hull_meV_per_atom": 122, "band_gap_eV": 0.7, "gap_is_direct": false, "least_direct_gap_eV": 0.8, "density_g_per_cm3": 3.38, "volume_Å3_per_atom": 27.12, "magnetic_order": "ferromagnetic", "kind_of_order_is_decided_in_this_method": false, "net_moment_μB_per_formula_unit": 4.0, "formation_energy_with_spin_orbit_eV_per_atom": -1.37, "band_gap_with_spin_orbit_eV": 0.7, "dimensions_of_bonding": 3, "is_polar": false, "nearest_neighbours_Å": {"Mn–Cl": 2.29, "Sn–Cl": 2.56, "Rb–Cl": 3.3}, "neighbours": {"Rb": "12 Cl at 3.30 to 3.88 Å", "Mn": "6 Cl (2 at 2.29, 2 at 2.30 and 2 at 2.72 Å) [MnCl₆ octahedron, uneven bonds]", "Sn": "5 Cl (3 at 2.56 to 2.69 and 2 at 3.16 to 3.20 Å) [1 more Cl at 3.31 Å]", "Cl1": "1 Mn at 2.29 Å, 2 Sn at 3.16 and 3.31 Å and 1 Rb at 3.39 Å", "Cl2": "1 Mn at 2.30 Å, 1 Sn at 3.20 Å and 1 Rb at 3.40 Å", "Cl3": "2 Sn at 2.64 and 2.69 Å (104° apart) and 2 Rb at 3.30 and 3.85 Å", "Cl4": "1 Sn at 2.56 Å, 1 Mn at 2.72 Å (Sn–Cl–Mn 96°) and 2 Rb at 3.55 and 3.88 Å"}, "shortest_distances_of_other_pairs_Å": {"Mn–Sn": 3.92}, "lowest_mixture_of_other_formulas": [{"formula": "SnCl2", "space_group": "Pnma", "share_of_atoms": 0.375, "formation_energy_eV_per_atom": -1.144, "structure_is_from": "the Materials Project"}, {"formula": "Rb2SnCl6", "space_group": "Fm-3m", "share_of_atoms": 0.375, "formation_energy_eV_per_atom": -1.759, "structure_is_from": "the Materials Project"}, {"formula": "MnCl2", "space_group": "R-3m", "share_of_atoms": 0.25, "formation_energy_eV_per_atom": -1.635, "structure_is_from": "the Materials Project"}], "energy_above_that_mixture_meV_per_atom": 122}, "structure": {"cell": {"a": 6.443, "b": 6.41, "c": 8.424, "alpha": 84.61, "beta": 70.32, "gamma": 84.53}, "sites": [["Rb", "1a", 0, 0, 0], ["Mn", "1b", 0, 0, 0.5], ["Sn", "2i", 0.3917, 0.4453, 0.2639], ["Cl", "2i", 0.0852, 0.2705, 0.6207], ["Cl", "2i", 0.2025, 0.7686, 0.6266], ["Cl", "2i", 0.2415, 0.5239, 0.0078], ["Cl", "2i", 0.3664, 0.0577, 0.2247]], "relaxed_in": "r²SCAN+U+rVV10 (U = 1.7 eV on Mn)", "before_relaxation": {"source": "a calculated one from the Alexandria database", "space_group": "P-1", "cell": {"a": 6.748, "b": 7.117, "c": 8.536, "alpha": 78.5, "beta": 72.36, "gamma": 87.48}, "sites": [["Rb", "1a", 0, 0, 0], ["Mn", "1b", 0, 0, 0.5], ["Sn", "2i", 0.45, 0.3912, 0.2543], ["Cl", "2i", 0.1134, 0.2458, 0.5881], ["Cl", "2i", 0.1797, 0.7852, 0.6417], ["Cl", "2i", 0.2421, 0.5679, 0.0419], ["Cl", "2i", 0.3499, 0.0665, 0.2182]]}}, "notes_on_the_results": {"notes": ["The crystal's relaxation moved far from the starting structure.", "Through its 6 Cl, Mn shares edges with 2 Sn, and corners with 2 Sn. Through its 5 Cl, Sn shares edges with 1 Mn and 1 Sn, and a corner with 1 Mn. That count leaves out Rb.", "The magnetic order is undecided, since the lowest states are too close to rank with confidence.", "The gap depends on the order: in r²SCAN+U+rVV10 and on the same k-points, another state, with opposed spins and no net moment, has a gap that is 0.06 eV wider.", "Occupations of the d shells' natural orbitals, out of 1 for each spin, with U = 1.7 eV on Mn: Mn, majority 1.00 × 3, 0.99, 0.63 and minority 0.26, 0.12, 0.08, 0.05 × 2.", "The electrons with a U may settle in several states, and this is the lowest that a search found in this cell.", "The band gap is indirect, from the zone-boundary point k = (0, 0.5, 0.5) to the zone-boundary point k = (0.5, 0.5, 0.5). Both edges of the gap belong to the majority spin. The least direct gap within one spin lies at a point near k = (0.24, 0.49, −0.33). Here k is in the reciprocal axes of the conventional cell."]}, "run_times": {"relaxation_and_ground_state": ["The learned potential PET-OMat, first guess at the structure, which DFT may not use (12 atoms): 11 s on 4 vCPUs (Intel Xeon).", "r²SCAN+U+rVV10 single point, 24 runs (spin-polarised): from 10 s (12 atoms, 72 k-points, light settings) to 46 s (24 atoms, 72 k-points) on 16 vCPUs (Intel Xeon), summing to 8.1 min.", "r²SCAN+U+rVV10 single point, 2 runs (12 atoms, 18 k-points, spin-polarised, light settings): 9 to 13 s each on 4 vCPUs (Intel Xeon).", "r²SCAN+U+rVV10 search for the lowest filling of the orbitals, 2 runs (12 atoms, spin-polarised, light settings): 27 s (12 k-points) and 31 s (8 k-points) on 4 vCPUs (Intel Xeon).", "r²SCAN+U+rVV10 relaxation, 2 runs (12 atoms, spin-polarised): 13 s (72 k-points, 2 steps) and 23 s (36 k-points, 9 steps) on 16 vCPUs (Intel Xeon).", "r²SCAN+U+rVV10 single point with band energies, 4 runs (12 atoms, spin-polarised): from 9 s (45 k-points, bands at 17 k-points) to 64 s (144 k-points, bands at 59 k-points) on 16 vCPUs (Intel Xeon), summing to 2.7 min.", "r²SCAN+U+rVV10+SOC single point with band energies (12 atoms, 45 k-points, bands at 17 k-points): 41 s on 16 vCPUs (Intel Xeon).", "Together these used 3.3 vCPU-hours."]}}